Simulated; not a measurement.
{"formula": "SrHgO2", "space_group": "R-3m", "property": "lattice thermal conductivity", "of": {"temperature_K": 300}, "method": {"name": "the phonons' Boltzmann equation with three-phonon, four-phonon and isotope scattering, and wave-like tunnelling between branches, on forces from r²SCAN", "program": "The DFT code, phono3py 4.13 and FourPhonon 1.3, with our own scripts for the force constants", "known_error": "In our test of r²SCAN near 300 K on 44 crystals that are bonded in three dimensions, it lay typically 13% above single crystals' measured values and 50% above polycrystals', and one in ten was off by a factor of 2."}, "notes": ["The conductivity is a mean over directions, for the perfect lattice as it is at 0 K, whether or not that survives to this temperature.", "The force constants were fitted to the forces in 108 randomly displaced supercells, with Born charges found by perturbation theory with r²SCAN.", "The strongest bonds set the cubic forces' share, which says little of a loosely held atom.", "The carriers' medians are weighted by the heat that each mode carries, and that of the free path needn't be the product of the other two. These medians follow whichever modes still carry the heat, so more scattering can raise them.", "Branches are counted from the lowest at each wavevector.", "The phonons' mesh has 3,249 wavevectors, and a listed mode's share of the heat is that of all its equivalent wavevectors together. The modes nearest Γ also stand for the longer waves that the mesh misses, so their shares, and those of the lowest frequencies, depend on the mesh.", "Tunnelling between branches is in the conductivity, and is left out of the shares of the heat and of the medians.", "The grains' walls are taken to scatter every phonon. The values by axis within one grain include tunnelling.", "The crystal is taken as perfectly ordered, and any mixing of its elements on one kind of site, as in a solid solution, would usually lower the conductivity, and greatly if their masses differ widely.", "Wavevectors q are in the reciprocal axes of the conventional cell.", "The values leave out spin–orbit coupling.", "The remaining notes are on the crystal's structure and ground state.", "A measured crystal that otherwise matches it is reported with a distortion to a lower symmetry, which the calculated one lacks.", "The gap in r²SCAN is typically 20 to 30% too narrow, by our tests."], "caution": "Some of these results are doubtful; see the notes after them.", "structure": {"cell": {"a": 3.833, "c": 19.06}, "sites": [["Sr", "3a", 0, 0, 0], ["Hg", "3b", 0, 0, 0.5], ["O", "6c", 0, 0, 0.3969]], "relaxed_in": "r²SCAN", "starting_structure": "a calculated one from the Materials Project"}, "values": {"conductivity_W_per_m_K": 12, "conductivity_by_axis_W_per_m_K": {"a": 10, "b": 10, "c": 18}, "isotopically_pure_conductivity_W_per_m_K": 13, "conductivity_in_100_nm_grains_W_per_m_K": 6.5, "conductivity_by_axis_within_one_100_nm_grain_W_per_m_K": {"a": 5.3, "b": 5.3, "c": 8.9}, "frequency_below_which_heat_is_carried_in_100_nm_grains_cm-1": {"50%": 54, "90%": 142}, "percent_of_heat_by_the_lowest_three_branches_in_100_nm_grains": 70, "lattice_thermal_diffusivity_mm2_per_s": 7.1, "isochoric_heat_capacity_MJ_per_m3_K": 1.76, "heat_carriers": {"median_free_path_nm": 85, "median_speed_km_per_s": 2.2, "median_lifetime_ps": 39, "percent_of_heat_capacity_that_carries_half_the_heat": 1.8}, "frequency_below_which_heat_is_carried_cm-1": {"50%": 38, "90%": 115}, "percent_of_heat_by_frequency_cm-1": {"0 to 20": 17, "20 to 40": 38, "40 to 60": 17, "60 to 80": 11, "80 to 100": 4, "100 to 120": 4, "120 to 140": 3, "140 to 160": 2, "over 160": 4}, "percent_of_heat_by_branch": {"1": 28, "2": 30, "3": 25, "4": 6, "5": 7, "6": 2, "7 to 12": 3}, "modes_that_carry_the_most_heat": [{"branch": 3, "at": "q = (1/19, 0, 0)", "equivalent_wavevectors": 6, "frequency_cm-1": 18, "speed_km_per_s": 3.2, "lifetime_ps": 230, "percent_of_heat": 3.2}, {"branch": 3, "at": "q = (1/19, 0, 1/3)", "equivalent_wavevectors": 6, "frequency_cm-1": 33, "speed_km_per_s": 5.0, "lifetime_ps": 77, "percent_of_heat": 2.5}, {"branch": 3, "at": "q = (0, 1/19, 1/3)", "equivalent_wavevectors": 6, "frequency_cm-1": 33, "speed_km_per_s": 4.9, "lifetime_ps": 78, "percent_of_heat": 2.5}, {"branch": 2, "at": "q = (1/19, 0, 0)", "equivalent_wavevectors": 6, "frequency_cm-1": 10, "speed_km_per_s": 1.8, "lifetime_ps": 490, "percent_of_heat": 2.2}, {"branch": 2, "at": "q = (1/19, 1/19, 1/3)", "equivalent_wavevectors": 12, "frequency_cm-1": 24, "speed_km_per_s": 2.3, "lifetime_ps": 200, "percent_of_heat": 2.2}, {"branch": 2, "at": "q = (0, 1/19, 1/3)", "equivalent_wavevectors": 6, "frequency_cm-1": 18, "speed_km_per_s": 2.5, "lifetime_ps": 250, "percent_of_heat": 1.9}, {"branch": 2, "at": "q = (1/19, 0, 1/3)", "equivalent_wavevectors": 6, "frequency_cm-1": 16, "speed_km_per_s": 2.5, "lifetime_ps": 240, "percent_of_heat": 1.9}, {"branch": 3, "at": "q = (0, 0, 1/3)", "equivalent_wavevectors": 2, "frequency_cm-1": 31, "speed_km_per_s": 5.3, "lifetime_ps": 100, "percent_of_heat": 1.6}], "heat_capacity_weighted_anharmonic_linewidth_percent_of_frequency": 2.3, "cubic_forces_at_classical_thermal_displacements_percent_of_harmonic": 20, "four_phonon_percent_of_heat_carrying_phonons_scattering": 8, "tunnelling_percent_of_conductivity": 1}, "ground_state": {"method": "r²SCAN", "program": "dft", "energy_above_hull_meV_per_atom": 0, "magnetic_order": "none"}, "notes_on_the_results": {"notes": ["The conductivity would be 9% higher without four-phonon scattering, and 4% lower in the relaxation-time approximation.", "Our own correction for the longest sound waves, which phono3py's mesh samples poorly, gives 8% of the conductivity.", "By the fitted force constants, the lowest optical mode at Γ is 94 cm⁻¹, moving the atoms mostly perpendicular to c, with 60% of its kinetic energy on Sr and 36% on Hg; and the lowest mode of the waves that double the cell, at q = (0, 0, 3/2), is 25 cm⁻¹, moving the atoms mostly perpendicular to c, with 72% of its kinetic energy on Sr and 28% on O. Under 40 cm⁻¹ the fit can be off by tens of cm⁻¹, and can hide a weak instability. A mode can be low because its atoms are heavy, so these shares needn't show which atom is held most loosely.", "A separate calculation of its harmonic spectrum, by frozen waves, found no imaginary mode at its own wavevectors."]}, "run_times": {"this_property": ["Drawing of randomly displaced supercells: 1 s on 4 vCPUs (Intel Xeon).", "r²SCAN single point, 110 runs: from 6 s (16 atoms, 2×2×2 k-mesh) to 33 s (32 atoms, 12 k-points) on 4 vCPUs (AMD EPYC), summing to 25 min.", "r²SCAN single point, 2 runs (32 atoms, 18 k-points): 13 to 19 s each on 16 vCPUs (AMD EPYC).", "r²SCAN DFPT permittivity and Born charges with their ground state (4 atoms, 108 k-points, further k-points of its own for the field's response): 10 s on 4 vCPUs (AMD EPYC).", "phono3py and FourPhonon, phonon Boltzmann transport with three-phonon scattering and randomly sampled four-phonon processes, after a fit of force constants to given forces (4 atoms, 3,249 three-phonon q-points): 2.2 min on 16 vCPUs (AMD EPYC).", "Together these used 2.4 vCPU-hours."]}}